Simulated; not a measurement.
{"formula": "Tl3TeCl", "space_group": "C2/m", "property": "band gap", "method": {"name": "HSE06, without phonons or spin–orbit coupling, but for the values that name the coupling", "program": "dft", "known_error": "In our tests on ten halides of Tl or Pb, HSE06 without spin–orbit coupling missed the measured gap by 0.3 eV on average, either way."}, "notes": ["HSE06's band edges were sought on its k-mesh, at points where the ground state's bands lie at or near their edges, and where its own levels pointed to a narrower gap. So a place that symmetry doesn't fix is usually taken from those bands, and is only rough.", "The change that spin–orbit coupling makes to the gap is from HSE06 made self-consistent with it.", "In our tests on five halides of Tl or Pb, HSE06's gap with the coupling was 0.4 to 1.0 eV narrower than the measured one.", "Coordinates of k are in the reciprocal axes of the conventional cell."], "values": {"band_gap_eV": 1.39, "gap_type": "indirect", "valence_top_at": "zone-boundary point k = (1, 0, 0)", "conduction_bottom_at": "near k = (0.94, 0, −0.7)", "least_direct_gap_eV": 1.43, "least_direct_gap_at": "near k = (0.94, 0, −0.74)", "band_gap_with_spin_orbit_eV": 1.17, "least_direct_gap_with_spin_orbit_eV": 1.21}, "structure": {"cell": {"a": 12.925, "b": 4.63, "c": 12.151, "beta": 115.48}, "sites": [["Tl", "4i", 0.0149, 0, 0.2337], ["Tl", "4i", 0.1536, 0, 0.606], ["Tl", "4i", 0.3824, 0, 0.0147], ["Te", "4i", 0.2313, 0, 0.1718], ["Cl", "4i", 0.3816, 0, 0.591]], "relaxed_in": "r²SCAN+rVV10", "starting_structure": "a calculated one from the Alexandria database"}, "ground_state": {"method": "r²SCAN+rVV10", "program": "dft", "energy_above_hull_meV_per_atom": 54, "band_gap_eV": 1.21, "band_gap_with_spin_orbit_eV": 1.0, "magnetic_order": "none"}, "notes_on_the_results": {"notes": ["At their nearest, the two edges' k-points lie 0.16 Å⁻¹ apart."]}, "run_times": {"this_property": ["HSE06 single point with band energies, 2 runs (10 atoms): 16 s (16 k-points, bands at 4 k-points) and 39 s (54 k-points, bands at 10 k-points) on 16 vCPUs (Intel Xeon).", "HSE06+SOC single point with band energies (10 atoms, 16 k-points, bands at 4 k-points): 79 s on 16 vCPUs (Intel Xeon).", "Together these used 36 vCPU-minutes."]}}